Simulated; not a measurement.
{"formula": "Ag3As0.25P0.75O4", "space_group": "P-43n", "property": "random alloy", "of": {"alloy": "Ag3As1-xPxO4", "x": 0.75}, "method": {"name": "r²SCAN on a special quasirandom cell of 128 atoms, at 0 K and without the entropy of mixing; the gap is HSE06's without spin–orbit coupling, self-consistent on one k-point, plus what a dense mesh adds in the end members, and with degenerate band edges averaged", "program": "The DFT code, and icet 4.0 for the arrangement", "known_error": "In our tests on 80 compounds of Cu or Ag, HSE06 missed the measured gap by 0.35 eV on average, and was usually too narrow."}, "notes": ["In our tests two codes' mixing energies differed by up to 1.3 meV per atom, which here would be 0.06 eV in the interaction parameter.", "The cell holds only 4 As atoms, so it is a rough stand-in for a random alloy.", "The distances are means over each shared site's 4 nearest atoms in the structure that is given, and leave out any bond that the cell has formed since."], "caution": "Some of these results are doubtful; see the notes after them.", "structure": {"cell": {"a": 6.053}, "sites": [["Ag", "6c", 0.25, 0.5, 0], [{"As": 0.25, "P": 0.75}, "2a", 0, 0, 0], ["O", "8e", 0.1513, 0.1513, 0.1513]], "relaxed_in": "r²SCAN", "starting_structure": "one between the relaxed Ag3AsO4 and Ag3PO4, both begun in the structure of Ag3AsO4, which is a calculated one from the Materials Project"}, "values": {"band_gap_eV": 1.85, "band_gap_with_spin_orbit_eV": null, "gap_type": "indirect", "valence_top_at": "M", "conduction_bottom_at": "Γ", "least_direct_gap_eV": 2.02, "bowing_at_this_x_eV": null, "end_members_gaps_in_this_structure_eV": {"Ag3AsO4": 1.25, "Ag3PO4": 1.77}, "mixing_energy_meV_per_atom": -1.4, "interaction_parameter_eV_per_shared_site": -0.058, "formation_energy_eV_per_atom": -1.105, "density_g_per_cm3": 6.43, "volume_Å3_per_atom": 13.86, "volume_above_vegards_law_percent": 0.2, "mean_lengths_of_the_given_structures_bonds_Å": {"As–O": 1.7, "P–O": 1.55}}, "ground_state": {"method": "r²SCAN", "program": "dft", "energy_above_hull_meV_per_atom": 10}, "notes_on_the_results": {"notes": ["The cell didn't keep the structure that is given, since the atoms of one kind of site moved 0.28 Å together, so its values are those of a distorted form.", "The gap lies 0.2 eV above the line between the end members', which may come from a distortion that they weren't free to make, or from so small a cell's lack of the clusters that would narrow it.", "The gap with spin–orbit coupling has no value, since an end member's gap in r²SCAN is too narrow for the coupling's change to be told. Taken as it stands, the coupling's change of −0.02 eV would give 1.83 eV.", "The bowing has no value, since the cell left the end members' symmetry. Taken as they stand, the gaps would give −1.11 eV.", "By a learned potential, Ag3AsO4 would distort in this structure and gain 3 meV per atom. Its energy and volume leave that out, while the alloy's cell was free to distort, so the mixing energy may be too low, and the departure from Vegard's law may be the distortion's.", "By a learned potential, Ag3PO4 would distort in this structure and gain 4 meV per atom. Its energy and volume leave that out, while the alloy's cell was free to distort, so the mixing energy may be too low, and the departure from Vegard's law may be the distortion's.", "Among measured and predicted phases the hull is of Ag3PO4 (C2/c) and Ag3AsO4 (C2/c), and lies 11 meV per atom below the end members in this structure, from which the mixing energy is taken.", "The structure is the supercell's average, in Ag3AsO4's symmetry, and the atoms lie up to 0.32 Å from its sites. A learned potential took the relaxation's first steps, and DFT finished it.", "The formation energy is relative to fcc Ag, black As (not its usual form), black P (measured enthalpies usually start from red P or else from white P, which lies higher) and O₂ molecules.", "The Ag₃PO₄ on the hull lies 12 meV per atom below a measured form, which is in space group P-43n (COD 1007043)."]}, "run_times": {"this_property": ["r²SCAN single point, 9 runs (16 atoms): from 10 s (5×5×5 k-mesh, light settings) to 25 s (5×5×5 k-mesh, spin-polarised, light settings) on 4 vCPUs (AMD EPYC), summing to 2.5 min.", "r²SCAN single point, 4 runs (spin-polarised, light settings): from 10 s (16 atoms, 5×5×5 k-mesh) to 18 s (32 atoms, 54 k-points) on 16 vCPUs (AMD EPYC), summing to 60 s.", "r²SCAN relaxation (16 atoms, 5×5×5 k-mesh, 4 steps): 17 s on 4 vCPUs (AMD EPYC).", "r²SCAN single point with band energies, 2 runs (16 atoms, 256 k-points, bands at 72 k-points): 10 to 12 s each on 16 vCPUs (AMD EPYC).", "r²SCAN single point with band energies, 2 runs (16 atoms, 256 k-points): 22 s (bands at 12 k-points) and 24 s (bands at 20 k-points) on 4 vCPUs (AMD EPYC).", "The learned potential PET-MAD, first guess at the structure, which DFT may not use (16 atoms): 13 s on 4 vCPUs (AMD EPYC).", "r²SCAN single point, 6 runs (16 atoms): from 10 s (54 k-points, light settings) to 28 s (64 k-points) on 4 vCPUs (Intel Xeon), summing to 2.1 min.", "r²SCAN relaxation (16 atoms, 5×5×5 k-mesh, 5 steps): 24 s on 4 vCPUs (Intel Xeon).", "r²SCAN relaxation (128 atoms, 2×2×2 k-mesh, 5 steps): 4.3 min on 16 vCPUs (Intel Xeon).", "r²SCAN single point with band energies, 5 runs (16 atoms): from 10 s (8 k-points, bands at 2 k-points) to 40 s (5×5×5 k-mesh, bands at 36 k-points) on 4 vCPUs (Intel Xeon), summing to 2.0 min.", "r²SCAN single point with band energies (128 atoms, 1 k-point, bands at 3 k-points): 18 s on 16 vCPUs (AMD EPYC).", "The learned potential PET-MAD, relaxations of the shaken end members, with the choice of their supercell (128 atoms): 4.1 min on 4 vCPUs (AMD EPYC).", "HSE06 single point with band energies, 4 runs (16 atoms, bands at 2 k-points): from 29 s (54 k-points) to 74 s (5×5×5 k-mesh) on 16 vCPUs (Intel Xeon), summing to 3.1 min.", "icet and the learned potential PET-MAD, search for a special quasirandom structure, and its relaxation to start DFT from (128 atoms): 2.7 min on 4 vCPUs (AMD EPYC).", "r²SCAN+SOC single point with band energies, 2 runs (16 atoms, 8 k-points, bands at 2 k-points): 31 to 44 s each on 4 vCPUs (Intel Xeon).", "HSE06 single point with unfolded bands (128 atoms, 1 k-point, bands at 2 k-points): 33 min on 32 vCPUs (Intel Xeon).", "Together these used 21 vCPU-hours.", "Its runs, timed or not, include those on its pure end members."]}}